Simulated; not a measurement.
{"formula": "ZnFeF4", "space_group": "Cmmm", "property": "Bader charges", "method": {"name": "r²SCAN+U (U = 2.5 eV on Fe), with Bader's analysis of the density", "program": "our DFT code", "known_error": "In our tests on over 100 crystals, our DFT code's and VASP's mean charges of an element differed by 0.01 e in the median, and by about 0.3 e at most, in perchlorates, where our DFT code's match a calculation with all the electrons."}, "notes": ["A Bader charge is not an oxidation state: in a salt it's usually smaller, and in an alloy it also counts how the atoms share the space.", "Our own script averages the atoms' charges, and gives any maximum of the density on a bond between two like atoms of a non-metal or metalloid to those atoms.", "The remaining notes are on the crystal's structure and ground state.", "In our tests on five chlorides and bromides, the gap in r²SCAN with a U was up to 1.5 eV too narrow. We have tested no fluoride, whose gap may be several eV too narrow.", "r²SCAN+U can choose the wrong magnetic order, or give one to a crystal that really has none."], "structure": {"cell": {"a": 6.653, "b": 6.655, "c": 3.219}, "sites": [["Zn", "2a", 0, 0, 0], ["Fe", "2c", 0.5, 0, 0.5], ["F", "4g", 0.2972, 0, 0], ["F", "4j", 0, 0.1962, 0.5]], "relaxed_in": "r²SCAN+U (U = 2.5 eV on Fe)", "starting_structure": "a calculated one from the Alexandria database"}, "values": {"mean_charges_e": {"Zn": 1.53, "Fe": 1.61, "F": -0.79}, "mean_basin_volumes_Å3": {"Zn": 8.7, "Fe": 9.6, "F": 13.2}}, "ground_state": {"method": "r²SCAN+U", "program": "our DFT code", "energy_above_hull_meV_per_atom": 7, "magnetic_order": "antiferromagnetic"}, "run_times": {"this_property": ["Our DFT code, r²SCAN+U single point with Bader charges (12 atoms, 256 k-points, spin-polarised): 31 s on 4 vCPUs (AMD EPYC)."]}}